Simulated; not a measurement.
{"formula": "RbCd4AsP2", "space_group": "R-3m", "property": "relaxed structure and formation energy", "method": {"name": "r²SCAN+rVV10", "program": "dft"}, "notes": ["A learned potential took the relaxation's first steps, and DFT finished it. No distortion of lower symmetry was looked for, except any that an order of spins or orbitals brings, so the crystal may be unstable against one.", "The hull is built from a list of measured and predicted phases of these elements, in the same method. Most of those were relaxed by a learned potential and then loosely by DFT, which in a few left the potential's cell as it was.", "A label such as Cd1 counts that element's sites, in the structure's order.", "The formation energy is relative to bcc Rb, hcp Cd, grey As and black P (measured enthalpies usually start from red P or else from white P, which lies higher).", "Our list of phases has no other structure of this formula, so none was compared."], "caution": "Some of these results are doubtful; see the notes after them.", "values": {"formation_energy_eV_per_atom": -0.306, "energy_above_hull_meV_per_atom": 0, "cohesive_energy_eV_per_atom": 2.34, "band_gap_eV": 0.26, "gap_is_direct": true, "least_direct_gap_eV": 0.26, "density_g_per_cm3": 5.47, "volume_Å3_per_atom": 25.51, "magnetic_order": "none", "dimensions_of_bonding": 3, "is_polar": false, "nearest_neighbours_Å": {"Cd–P": 2.57, "Cd–As": 2.8, "Rb–P": 3.47}, "neighbours": {"Rb": "6 P at 3.47 Å [RbP₆ octahedron, angles 78 to 102°]", "Cd1": "1 P at 2.57 Å, 3 As at 2.80 Å and 3 Cd at 3.29 Å [CdPAs₃ tetrahedron, angles 103 to 115°]", "Cd2": "3 P at 2.58 Å, 1 As at 3.29 Å and 3 Cd at 3.29 Å [CdP₃As tetrahedron, uneven bonds, angles 100 to 117°]", "As": "8 Cd (6 at 2.80 and 2 at 3.29 Å)", "P": "4 Cd (1 at 2.57 and 3 at 2.58 Å) and 3 Rb at 3.47 Å"}, "shortest_distances_of_other_pairs_Å": {"Rb–Cd": 3.8}, "lowest_mixture_of_other_formulas": [{"formula": "RbCd4P3", "space_group": "R-3m", "share_of_atoms": 0.667, "formation_energy_eV_per_atom": -0.284, "structure_is_by_analogy": true}, {"formula": "RbCd4As3", "space_group": "R-3m", "share_of_atoms": 0.333, "formation_energy_eV_per_atom": -0.333, "structure_is_from": "the Materials Project"}], "energy_above_that_mixture_meV_per_atom": -5}, "structure": {"cell": {"a": 4.386, "c": 36.747}, "sites": [["Rb", "3a", 0, 0, 0], ["Cd", "6c", 0, 0, 0.1989], ["Cd", "6c", 0, 0, 0.4105], ["As", "3b", 0, 0, 0.5], ["P", "6c", 0, 0, 0.2689]], "relaxed_in": "r²SCAN+rVV10", "before_relaxation": {"source": "a calculated one from the Open Quantum Materials Database", "space_group": "R-3m", "cell": {"a": 4.447, "c": 37.141}, "sites": [["Rb", "3a", 0, 0, 0], ["Cd", "6c", 0, 0, 0.1988], ["Cd", "6c", 0, 0, 0.4109], ["As", "3b", 0, 0, 0.5], ["P", "6c", 0, 0, 0.2688]]}}, "notes_on_the_results": {"notes": ["With a gap as narrow as this crystal's, r²SCAN+rVV10 can put the wrong valley lowest, as it does in Ge.", "Through its 3 As and 1 P, Cd1 shares edges with 6 Cd, and corners with 12 Cd (Cd–As–Cd 103 to 180°). Through its 1 As and 3 P, Cd2 shares edges with 3 Cd, and corners with 10 Cd (Cd–P/As–Cd 115 to 180°). That count leaves out Rb.", "No moments survive from a start with parallel spins.", "The band gap is direct, at Γ.", "In r²SCAN+rVV10, a gap as narrow as this crystal's is often half the real one, or less."], "on_the_method": {"known_error": "On compounds with a large volume per atom in our tests, it missed measured formation enthalpies by 0.06 eV per atom and volumes by 1.7% on average. Its competing phases and elements may have used any of our builds. Put on one zero, their energies agreed within 0.13 meV per atom in nine of ten, but about one magnetic run in fifty ended in another state."}}, "run_times": {"relaxation_and_ground_state": ["The learned potential PET-MAD, first guess at the structure, which DFT may not use (8 atoms): 10 s on 4 vCPUs (AMD EPYC).", "r²SCAN+rVV10 single point, 5 runs (8 atoms): from 6 s (196 k-points) to 31 s (392 k-points) on 4 vCPUs, summing to 61 s.", "r²SCAN+rVV10 relaxation (8 atoms, 100 k-points, 6 steps): 24 s on 4 vCPUs (Intel Xeon).", "r²SCAN+rVV10 single point with band energies (8 atoms, 98 k-points, bands at 88 k-points): 5 s on 16 vCPUs (AMD EPYC).", "r²SCAN+rVV10 single point with band energies (8 atoms, 98 k-points, bands at 3 k-points): 6 s on 4 vCPUs (AMD EPYC).", "Together these used 8.1 vCPU-minutes."]}}